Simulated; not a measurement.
{"what": "The passage of one Ru atom through monolayer 1H-WSe₂ with two neighbouring Se vacancies in the upper face.", "series": ["Metals through monolayer 1H-WSe₂ with two neighbouring Se vacancies in the upper face (the metal changes)", "Ru through openings in monolayer 1H-WSe₂ (the opening changes)"], "method": "Plane-wave PAW DFT in our DFT code, with a smooth cutoff about 450 eV, Gaussian smearing of 0.01 eV, a dipole correction and a search for lower electronic states at each minimum and top. Structures, and every value that names no other method, are from r²SCAN+rVV10 on Γ alone, at its own lattice constant. The values of HSE06+rVV10, rev-vdW-DF2, RPBE are single points at those structures, and not their own minima or saddles. HSE06's rVV10 has our DFT code's own fitted damping. RPBE has no dispersion. Each value under energies includes the change that r²SCAN+rVV10 gave on a Γ-centred 3×3 k-mesh. The periodic cell is neutral, with one guest, and the sheet free-standing, with no substrate, metal film or field. Energies are static, with no zero-point or thermal terms, and with collinear spin and no spin–orbit coupling.", "search": "The learned potential PET-MAD-S 1.6 proposed the structures: it dropped the atom on up to ten spots of each face (or of one, where they're alike) and put it at 16 random places in the sheet, all within 2.3 Å of the defect's middle, and relaxed 14 ways through, of which 1 had its minima relaxed in DFT. The minima and tops given here were then relaxed in r²SCAN+rVV10, with every atom free and the cell fixed, the tops by a climbing elastic band. The atom was also dropped into the widest channel, and straight over the potential's best landing, in r²SCAN+rVV10 itself. The path is the lowest over all those hops, which may be joined through copies by symmetry. Hops that looked far lower than the highest weren't climbed. No path was tried on which the atom stays behind in place of one of the sheet's, so a lower route may exist.", "lab_check": "The barriers are unchecked, as we found no measured one for a metal's passage through a known opening. Against related measurements, mostly on supported sheets or bulk crystals, r²SCAN+rVV10 missed two of our marks. Taking a top under the free atom's energy plus 0.3 eV as passable, it gave 4 of 5 reported outcomes (3 of them inferred with DFT's help), but not the only one that was blocked, Au at bilayer silica. For K on graphene it gave a binding 46% (0.46 eV) stronger, and a height just over 7% lower, than those on graphite, against marks of 25% and 7%. It met our marks on 6 bond lengths in graphene's holes (1.2% off on average; 4 are EXAFS fits of N-doped carbon powders) and on adatoms' sites and magnetism (5 of 6 right, but not Co's site).", "known_errors": "The search can miss a lower path or minimum. A second one, with other random starts and twice the effort, moved 5 of 58 random cases' barriers by over 0.1 eV: one down by 0.4 eV (53%), and four up by 8 to 14%. Another learned potential led DFT to a barrier over 0.1 eV lower in 2 of 27 (by 4 to 5%), and to such a deeper minimum in 1 of 28 (by 7% of its binding). Cells about twice as large moved 10 barriers by 0.05 eV on average (1.5% of their mean, but 45% of the smallest), and their binding energies by up to 7%, though the cases that depend most on the k-mesh weren't among them. In 4 cases VASP, on the same structures, differed by up to 0.02 eV in the barrier (at most 8%) and up to 0.13 eV in the binding energy (29% of that one).", "definitions": "A minimum counts if the guest has pulled none of the sheet's atoms from its place and lies within 3.1 Å of the defect's axis, or else only where no other was found. A landing is the lowest such one that an atom dropped from that side relaxed into, which can lie within the sheet, or at which the proposed paths stopped at over 2.2 Å from the middle on that side, if the way from there has the same top. A barrier is the path's top over that landing, so it leaves out the energy to get away again afterwards. The binding energy is the free atom's and the empty sheet's, less that of the deepest minimum that counts, which needn't lie on the path. A height is over the sheet's middle plane, as that lies about the atom. The solid metal is hcp Ru.", "empty_sheet": {"cell": "W27Se52", "unstrained_lattice_constant_A": 3.299, "faces_are_alike": false, "widest_straight_channel_radius_to_the_nuclei_A": 1.67, "cell_moment_muB": {"r²SCAN+rVV10": 0.0, "HSE06+rVV10": 0.0, "rev-vdW-DF2": 0.0, "RPBE": 0.0}, "highest_filled_and_lowest_empty_level_from_the_upper_vacuum_eV": {"r²SCAN+rVV10": [-5.39, -4.25], "HSE06+rVV10": [-5.62, -4.1]}, "about": "This is the lowest form that was found from starts near the plain cut. One whose atoms have hopped to other sites could be lower.", "largest_move_as_the_opening_relaxed_A": 0.35}, "free_atom_moment_muB": {"r²SCAN+rVV10": 4.0, "HSE06+rVV10": 4.0, "rev-vdW-DF2": 4.0, "RPBE": 4.0}, "energies": {"barrier_from_above_eV": {"r²SCAN+rVV10": 3.93, "HSE06+rVV10": 3.76, "rev-vdW-DF2": 3.91, "RPBE": 3.56}, "barrier_from_below_eV": {"r²SCAN+rVV10": 0.99, "HSE06+rVV10": 0.82, "rev-vdW-DF2": 1.09, "RPBE": 0.91}, "binding_energy_eV": {"r²SCAN+rVV10": 5.27, "HSE06+rVV10": 4.99, "rev-vdW-DF2": 5.47, "RPBE": 4.41}, "top_over_the_free_atom_eV": {"r²SCAN+rVV10": -1.34, "HSE06+rVV10": -1.23, "rev-vdW-DF2": -1.56, "RPBE": -0.85}, "deepest_minimum_over_the_solid_metal_eV": {"r²SCAN+rVV10": 1.4}, "top_over_the_solid_metal_eV": {"r²SCAN+rVV10": 5.33}, "deepest_minimum_over_an_adatom_on_the_perfect_sheet_eV": {"r²SCAN+rVV10": -3.09, "HSE06+rVV10": -3.05, "rev-vdW-DF2": -2.96, "RPBE": -2.81}, "top_over_an_adatom_on_the_perfect_sheet_eV": {"r²SCAN+rVV10": 0.84, "HSE06+rVV10": 0.71, "rev-vdW-DF2": 0.94, "RPBE": 0.75}}, "agreement": {"barrier_from_above": "The 4 functionals span 0.37 eV (9% of r²SCAN+rVV10's value), and agree on the sign.", "binding_energy": "The 4 functionals span 1.06 eV (20% of r²SCAN+rVV10's value), and agree on the sign.", "top_over_the_free_atom": "The 4 functionals span 0.71 eV (53% of r²SCAN+rVV10's value), and agree on the sign."}, "rates": {"about": "log₁₀ of the passages a second of an atom at the upper landing, by Arrhenius's law with an assumed, and not calculated, attempt frequency of 10¹³ per second. It leaves out getting away on the far side, and the atom's leaving by easier ways.", "at_100_C": {"r²SCAN+rVV10": -40.1, "HSE06+rVV10": -37.8, "rev-vdW-DF2": -39.8, "RPBE": -35.1, "spread_in_decades": 5.0}, "at_400_C": {"r²SCAN+rVV10": -16.4, "HSE06+rVV10": -15.2, "rev-vdW-DF2": -16.3, "RPBE": -13.7, "spread_in_decades": 2.8}}, "landing_from_above": {"height_A": 1.85, "nearest_neighbours_A": {"W": [2.49, 2.6, 2.78], "Se": [2.77, 2.86]}, "guest_hirshfeld_moment_muB": 1.76, "guest_bader_charge_e": -0.06, "largest_move_of_a_sheet_atom_A": 0.09, "cell_moment_muB": {"r²SCAN+rVV10": 2.0, "HSE06+rVV10": 2.0, "rev-vdW-DF2": 2.0, "RPBE": 2.0}, "highest_filled_and_lowest_empty_level_from_the_upper_vacuum_eV": {"r²SCAN+rVV10": [-4.89, -4.13], "HSE06+rVV10": [-5.18, -3.84]}}, "landing_from_below": {"height_A": -2.79, "nearest_neighbours_A": {"Se": [2.36, 2.37, 2.4], "W": [2.73]}, "guest_hirshfeld_moment_muB": 1.4, "guest_bader_charge_e": 0.21, "largest_move_of_a_sheet_atom_A": 0.25, "cell_moment_muB": {"r²SCAN+rVV10": 2.0, "HSE06+rVV10": 2.0, "rev-vdW-DF2": 2.0, "RPBE": 2.0}, "highest_filled_and_lowest_empty_level_from_the_upper_vacuum_eV": {"r²SCAN+rVV10": [-5.15, -4.57], "HSE06+rVV10": [-5.35, -4.36]}}, "top_of_the_path": {"height_A": -3.56, "nearest_neighbours_A": {"Se": [2.45, 2.45]}, "guest_hirshfeld_moment_muB": 2.26, "guest_bader_charge_e": 0.33, "largest_move_of_a_sheet_atom_A": 0.08, "cell_moment_muB": {"r²SCAN+rVV10": 2.0, "HSE06+rVV10": 2.0, "rev-vdW-DF2": 2.0, "RPBE": 2.0}, "highest_filled_and_lowest_empty_level_from_the_upper_vacuum_eV": {"r²SCAN+rVV10": [-4.65, -4.18], "HSE06+rVV10": [-4.85, -4.0]}, "energy_of_bending_the_sheet_alone_eV": 0.07}, "path": {"about": "From above to below, in r²SCAN+rVV10, without the finer mesh. Energies count from the landing from above, and the images' include the smearing's entropy.", "steps": [{"minimum_eV": 0.0, "height_A": 1.85, "nearest_neighbours_A": {"W": [2.49, 2.6, 2.78], "Se": [2.77, 2.86]}}, {"hop": "climbed", "top_eV": 2.11, "images_height_A": [1.85, 1.35, 0.9, 0.69, 0.44, 0.13, 0.03, -0.51, -0.44], "images_eV": [0.0, 0.92, 1.43, 1.35, 2.11, 1.82, 1.4, 1.78, 1.53], "images_cell_moment_muB": [2.0, 2.0, 2.0, 0.0, 2.0, 0.0, 0.0, 0.0, 0.0], "its_dips_relaxed": [{"minimum_eV": 1.11, "height_A": 0.7, "nearest_neighbours_A": {"Se": [2.41, 2.72, 2.8], "W": [2.41, 2.55, 2.76]}}, {"minimum_eV": 1.4, "height_A": 0.02, "nearest_neighbours_A": {"W": [2.39, 2.46, 2.61, 3.18], "Se": [2.45, 2.46, 2.57, 2.69]}}]}, {"minimum_eV": 1.53, "height_A": -0.44, "nearest_neighbours_A": {"Se": [2.38, 2.42, 2.64, 2.65], "W": [2.42, 2.69, 2.85, 3.15]}}, {"hop": "climbed", "top_eV": 1.67, "images_height_A": [-0.44, -0.43, -0.42, -0.41, -0.39, -0.38, -0.37, -0.37, -0.35], "images_eV": [1.53, 1.53, 1.53, 1.54, 1.56, 1.59, 1.64, 1.67, 1.67], "images_cell_moment_muB": [0.0, 0.0, 0.0, 0.0, 0.0, 0.0, 0.0, 0.0, 0.0]}, {"minimum_eV": 1.67, "height_A": -0.35, "nearest_neighbours_A": {"Se": [2.41, 2.45, 2.58, 2.62], "W": [2.41, 2.79, 3.03, 3.03]}}, {"hop": "climbed", "top_eV": 3.92, "images_height_A": [-0.35, -0.44, -1.19, -1.47, -2.08, -2.85, -3.56, -3.24, -2.79], "images_eV": [1.67, 1.88, 2.31, 2.17, 3.08, 3.08, 3.92, 3.71, 2.94], "images_cell_moment_muB": [0.0, 0.0, 0.0, 0.0, 0.0, 2.0, 2.0, 2.0, 2.0], "its_dips_relaxed": [{"minimum_eV": 1.67, "height_A": -0.35, "nearest_neighbours_A": {"Se": [2.41, 2.45, 2.58, 2.62], "W": [2.41, 2.79, 3.03, 3.03]}}]}, {"minimum_eV": 2.94, "height_A": -2.79, "nearest_neighbours_A": {"Se": [2.36, 2.37, 2.4], "W": [2.73]}}], "crosses_this_far_from_the_axis_A": 1.9}, "structures": {"about": "Cartesian positions in Å, from r²SCAN+rVV10, of the guest and of 24 of the sheet's atoms about its way.", "cell": [[14.846, 8.572, 0.0], [-14.846, 8.572, 0.0], [0.0, 0.0, 17.0]], "empty": ["W 2.30 -0.55 -0.15", "Se 3.95 -1.41 1.60", "Se 4.11 -1.41 -1.70", "Se -3.97 1.44 1.63", "Se -4.11 1.45 -1.69", "W -0.72 -0.41 -0.25", "Se 0.80 -1.45 -1.93", "W -2.35 2.32 -0.11", "Se -0.86 1.42 -1.93", "Se -2.41 4.18 1.62", "W 0.68 2.27 -0.15", "Se 2.18 1.26 1.59", "Se 2.45 1.41 -1.73", "Se 0.75 4.13 1.60", "Se 0.83 4.26 -1.70", "W 4.04 2.34 0.04", "W -2.40 -3.26 -0.02", "Se -0.74 -4.16 1.63", "Se -0.80 -4.28 -1.69", "W 0.84 -3.19 -0.11", "Se 2.41 -4.18 1.62", "W -4.03 -0.44 -0.02", "Se -2.20 -1.27 1.57", "Se -2.45 -1.41 -1.76"], "landing_from_above": ["Ru 0.63 -1.05 1.66", "W 2.39 -0.52 -0.17", "Se 4.00 -1.42 1.60", "Se 4.16 -1.45 -1.73", "Se -3.95 1.45 1.61", "Se -4.12 1.44 -1.70", "W -0.77 -0.37 -0.28", "Se 0.81 -1.44 -1.90", "W -2.34 2.34 -0.15", "Se -0.84 1.46 -1.98", "Se -2.41 4.18 1.61", "W 0.65 2.30 -0.14", "Se 2.15 1.26 1.62", "Se 2.44 1.46 -1.73", "Se 0.74 4.15 1.61", "Se 0.84 4.28 -1.70", "W 4.04 2.34 0.03", "W -2.42 -3.29 -0.02", "Se -0.77 -4.17 1.65", "Se -0.81 -4.29 -1.68", "W 0.81 -3.21 -0.07", "Se 2.43 -4.19 1.63", "W -4.03 -0.45 -0.03", "Se -2.21 -1.30 1.58", "Se -2.50 -1.44 -1.79"], "landing_from_below": ["Ru 2.56 -0.43 -3.02", "W 2.32 -0.57 -0.30", "Se 3.92 -1.40 1.50", "Se 4.29 -1.52 -1.81", "Se -3.96 1.44 1.64", "Se -4.13 1.45 -1.67", "W -0.73 -0.37 -0.28", "Se 0.67 -1.51 -2.03", "W -2.35 2.32 -0.12", "Se -0.89 1.44 -1.98", "Se -2.42 4.17 1.63", "W 0.63 2.28 -0.19", "Se 2.16 1.19 1.47", "Se 2.44 1.63 -1.87", "Se 0.75 4.10 1.59", "Se 0.81 4.30 -1.71", "W 4.06 2.33 0.01", "W -2.40 -3.26 -0.01", "Se -0.72 -4.14 1.63", "Se -0.81 -4.30 -1.67", "W 0.86 -3.19 -0.13", "Se 2.42 -4.17 1.62", "W -4.04 -0.44 -0.01", "Se -2.18 -1.25 1.56", "Se -2.48 -1.40 -1.75"], "top_of_the_path": ["Ru 0.17 0.10 -3.72", "W 2.33 -0.52 -0.14", "Se 3.96 -1.41 1.61", "Se 4.12 -1.41 -1.70", "Se -3.98 1.43 1.63", "Se -4.12 1.44 -1.69", "W -0.77 -0.44 -0.20", "Se 0.81 -1.41 -1.90", "W -2.37 2.31 -0.12", "Se -0.82 1.41 -1.90", "Se -2.42 4.17 1.61", "W 0.71 2.28 -0.14", "Se 2.21 1.28 1.60", "Se 2.45 1.42 -1.74", "Se 0.76 4.14 1.61", "Se 0.84 4.27 -1.70", "W 4.06 2.34 0.03", "W -2.41 -3.26 -0.02", "Se -0.75 -4.16 1.63", "Se -0.81 -4.29 -1.69", "W 0.82 -3.21 -0.12", "Se 2.41 -4.18 1.61", "W -4.03 -0.46 -0.02", "Se -2.24 -1.29 1.61", "Se -2.44 -1.41 -1.76"]}, "run_times": ["relaxation with r²SCAN+rVV10 in our DFT code (3 atoms): 8 s on 8 vCPUs (AMD EPYC).", "starting structures, relaxed by the learned potential PET-MAD-S 1.6 (79 atoms): 58 s on 4 vCPUs (AMD EPYC).", "r²SCAN+rVV10 relaxations in our DFT code, with searches for lower electronic states, 31 runs (79 to 80 atoms): 139 to 1,485 s each on 16 vCPUs (AMD EPYC, Intel Xeon).", "a search for resting places and paths, by the learned potential PET-MAD-S 1.6 (80 atoms): 1,565 s on 8 vCPUs (AMD EPYC).", "r²SCAN+rVV10 climbing elastic band in our DFT code, with a search for lower electronic states at its top, 3 runs (80 atoms): 2,098 to 4,600 s each on 16 vCPUs (AMD EPYC).", "single points in our DFT code, with searches for lower electronic states, by r²SCAN+rVV10, rev-vdW-DF2, RPBE, 5 runs (1 to 80 atoms): 30 to 761 s each on 16 vCPUs (AMD EPYC).", "HSE06+rVV10 single point in our DFT code, started from r²SCAN+rVV10's, with searches for lower electronic states, 5 runs (1 to 80 atoms): 26 to 73 s each on one H200.", "single points in our DFT code, with searches for lower electronic states, by r²SCAN+rVV10 (79 atoms): 165 s on 16 vCPUs (AMD EPYC).", "r²SCAN+rVV10 relaxation of the solid metal in our DFT code (2 atoms): 10 s on 8 vCPUs (AMD EPYC)."]}